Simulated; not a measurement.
{"formula": "ZnP2", "space_group": "P4_32_12", "property": "core-level shift in X-ray photoemission", "of": {"line": "P 2p", "reference": "CoP, in space group 62"}, "method": {"name": "r²SCAN without spin–orbit coupling, with a core electron taken out of one atom in a supercell of 96 atoms, and the valence electrons relaxed (ΔSCF). Our own script subtracts the reference crystal's result", "program": "VASP 6.6.1, with our DFT code and pydefect 0.10.1 for a charged supercell's images", "known_error": "In our tests on 31 lines of mostly covalent crystals with a gap and no oxygen or halogen, it missed the measured shifts by 0.3 eV on average, usually too high, and by about 0.9 in diamond, AlN and ZnS, while in ionic oxides most shifts were about 1 eV too high."}, "notes": ["The hole leaves the supercell charged. The screening part includes a correction of +0.15 eV for its periodic images, with the electrons' permittivity of 8.5 to 9.2 that our DFT code gives in r²SCAN.", "Counted from the valence band's top, as the known error's measurements of such crystals are too, a shift tells as much of that top as of the atom's charge. Counted from the Fermi level, as most spectra are, the line would lie higher by up to that top's real distance from the conduction band. The top is r²SCAN's, whose error differs between kinds of state, so a small shift between two crystals with unlike tops may be the functional's.", "The sites of P are numbered as the structure lists them, and a value without a site is the mean over its atoms.", "A positive shift is a higher binding energy than the reference's. The initial-state part is from the level's depth in the ground state, and the screening part is positive where the hole is screened less well than in the reference. Satellites, vibrations and surfaces are left out.", "The level's depth is from the crystal's own cell, and the screening part from two runs of the supercell with the same settings, with the hole and without. There the hole's atom is a species of its own, and the others may have softer PAW files.", "The reference was calculated at its measured structure.", "The remaining notes are on the crystal's structure and ground state.", "The gap in r²SCAN is typically 20 to 30% too narrow, by our tests."], "structure": {"cell": {"a": 5.059, "c": 18.432}, "sites": [["Zn", "8b", 0.1374, 0.3457, 0.1991], ["P", "8b", 0.0087, 0.0178, 0.374], ["P", "8b", 0.1808, 0.6967, 0.441]], "relaxed_in": "r²SCAN", "starting_structure": "a measured one from the Crystallography Open Database"}, "values": {"binding_energy_from_the_valence_band_top_eV": 128.48, "binding_energy_shift_eV": -1.02, "initial_state_part_eV": -1.6, "screening_part_eV": 0.58, "binding_energy_from_the_valence_band_top_by_site_eV": {"P1": 128.41, "P2": 128.55}, "binding_energy_shift_by_site_eV": {"P1": -1.09, "P2": -0.95}, "initial_state_part_by_site_eV": {"P1": -1.67, "P2": -1.54}, "screening_part_by_site_eV": {"P1": 0.57, "P2": 0.59}, "counted_from": "the valence band's top", "reference_counted_from": "the Fermi level"}, "ground_state": {"method": "r²SCAN", "program": "our DFT code", "energy_above_hull_meV_per_atom": 0, "magnetic_order": "none"}, "run_times": {"this_property": ["Our DFT code, r²SCAN DFPT permittivity and Born charges with their ground state (24 atoms, 36 k-points, further k-points of its own for the field's response): 74 s on 16 vCPUs (AMD EPYC).", "pydefect, image-charge correction: 2 s on 4 vCPUs (AMD EPYC).", "Its runs, timed or not, include those on its reference."]}}